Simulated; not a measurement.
{"fragment": "Al(CH3)2Cl", "formula": "AlC2H6Cl", "covered_by": "CH3*, 6 in the cell, or 6.6 a nm²", "face": "CoAl(110)", "about": "Part of a network of reactions for the thermal atomic layer deposition of CoAl on itself. The slab was cut from the crystal at rev-vdW-DF2's lattice (a = 2.839 Å), and is 6.2 Å thick, with its lowest 50% of atoms held and Al and Co outermost. It's the face that NiAl and RhAl have lowest in rev-vdW-DF2, and its surface energy is 5% above that of CoAl's own lowest, (210), at the middle of the film's range of chemical potentials. In rev-vdW-DF2's tests of this slab with Cl, CO and an adatom, a finer k-mesh than the energies' moved an energy of adsorption by up to 0.02 eV (0.8%), a wider cell (where the site was the same) by 0.006 eV (0.3%), and more held layers by 0.04 eV (1.9%), where the percentages are of those energies' mean size. The clean slab has no moment in rev-vdW-DF2, but r²SCAN+rVV10 has a magnetic state that is 41 meV an atom lower, which isn't used.", "method": "Plane-wave PAW DFT in our DFT code. rev-vdW-DF2 made the structures and vibrations, from starts that learned potentials proposed, and r²SCAN+rVV10, optB88-vdW and RPBE are single points on those structures. optB88-vdW is close kin to rev-vdW-DF2, so their agreement shows little. RPBE has no dispersion, so it binds large fragments too weakly, to the slab and to each other. A star marks what is adsorbed. Energies are electronic, with no zero-point energy unless they say so. PET-MAD ran with D3 dispersion. The slab is Al32Co32, with its lowest 32 atoms held, in a cell of 0.91 nm² by 25 Å, with a dipole correction. Its k-mesh is 2×2 shifted for structures and 3×3 shifted for energies, which are extrapolated from a Gaussian smearing of 0.2 eV. Each energy had a search for lower electronic states. rev-vdW-DF2's also tested for a magnet, and the other methods have spin only where it found one. In a bond or a structure the slab's atoms are marked (s) and the layer's (l), and z is from the slab's highest atom under the layer alone. Atoms count as bonded within 1.22 times the sum of their covalent radii plus 0.1 Å, and hollows of different stacking aren't told apart. Wavenumbers are with the slab held still, so by the reduced mass the stretch of a bond to one of its atoms is too low, by up to about half where that atom is much the lighter. The layer is held still too, so the stretch of a heavy atom's bond to one of its light atoms can be several times too low. The layer's copies are spectators, and whatever the equation names is added to them. Every structure has that same count, which stay whole on the slab but are arranged anew, and its energy is taken against the layer alone, as its own search arranged it, which needn't be the lowest way. What is added can squeeze the spectators into the rest of a small cell, which can cost more than on a wide face at this coverage. Only a metal atom that is added, bare or in a complex, may bond to spectators, and not if one of its ligands is their like. Any other bond to one counts as another species, and so as another step. Whether such a layer would form, or last at a process's temperature, isn't tested here.", "the_layer_alone_in_rev-vdW-DF2": {"copies_by_their_bonds": {"C to 1 Al and 1 Co": 2, "C to 1 Co": 2, "C to 1 Al and 2 Co": 2}}, "known_errors": ["Against 9 binding energies of H, O and small molecules on Ru, Rh and Ir, derived from measurements, the mean absolute error was 0.33 eV (29% of the mean size) in rev-vdW-DF2, 0.49 (43%) in r²SCAN+rVV10, 0.33 (29%) in optB88-vdW and 0.29 (25%) in RPBE. In rev-vdW-DF2, all of them were too strong. RPBE's error is mostly that of NH₃ and two alkanes, which it binds too weakly or not at all. In rev-vdW-DF2, 7 differences between them of over 0.2 eV (0.61 on average) were 25% off, and 100% had the right sign. So rev-vdW-DF2 missed our pass mark (0.2 eV and 25%, with differences under 50% off and 85% right in sign). Trends between faces are barely tested. No measured case had a halogen, a precursor or a large ligand, or was on Mo or a compound.", "In all 26 whole reactions that were checked against tabulated enthalpies (of metal halides, carbonyls and RuO₄), all four methods put the way from the gaseous precursor to the film too far uphill, by a mean 1.6 to 1.9 eV a molecule (47% to 57% of the mean size). Their spread doesn't show this error, and how it's shared among the steps is unknown.", "That check is of clean faces. Among spectators only two values were checked, water's binding among O on Ru and CO's barrier to burning among O on Rh (with 0.44 of a layer, against the measured 0.5), and the mean absolute error was 0.18 eV (20% of the mean size) in rev-vdW-DF2, 0.33 (37%) in r²SCAN+rVV10, 0.18 (21%) in optB88-vdW and 0.27 (30%) in RPBE. These are too few for a pass.", "A lower arrangement may exist. A fragment that is no step's reactant has seldom had such a start.", "Of 161 random states and tops on covered faces, a search twice as long from another seed found one lower by over 0.1 eV for 29 (18%), by 1.12 eV at most, and only a higher one for 25. It found one for 1 of the 2 that had none.", "In 14 random cases with no spin in the narrower cells, VASP's r²SCAN+rVV10 gave the saddles' heights over their two ends within 0.008 eV of this program's on average (1.0% of their mean size), and 0.04 eV at worst."], "search": "The learned potential PET-MAD relaxed 56 starts, and then 32 changes to the lowest. The starts brought the free molecule down onto the layer or into a hole in it, or took its poses from the clean face, so a lower form may lie behind a barrier. Some were set aside, as it bonded to a spectator (14 starts); a spectator rose out of contact with the slab (1 start). Another learned potential relaxed the lowest again. DFT relaxed 6 of the proposed structures.", "reaction": "Al(CH3)2Cl(g) → Al(CH3)2Cl*", "its_energy_eV": {"covered": {"rev-vdW-DF2": -0.56, "r²SCAN+rVV10": -0.85, "optB88-vdW": -0.52, "RPBE": 1.2, "range": "2.05 eV, 262% of their mean size (0.33 eV without RPBE)", "signs": "differ, but only by RPBE's"}, "clean": {"rev-vdW-DF2": -1.55, "r²SCAN+rVV10": -1.72, "optB88-vdW": -1.54, "RPBE": -0.54}}, "rise_from_the_clean_face_eV": {"rev-vdW-DF2": 0.99, "r²SCAN+rVV10": 0.87, "optB88-vdW": 1.02, "RPBE": 1.74, "range": "0.87 eV, 75% of their mean size (0.15 eV without RPBE)", "signs": "agree"}, "in_rev-vdW-DF2": {"bonded": "Al to 2 Al and 1 Co; Cl to 1 Al", "bonded_on_the_clean_face": "Al to 2 Al and 2 Co; Cl to 1 Co", "bonds_to_the_slab_Å": {"Al1–Co(s)": [2.49], "Al1–Al(s)": [3.13, 3.15], "Cl10–Al(s)": [2.59]}, "own_bonds_Å": {"Al1–C2": 2.0, "Al1–C6": 2.01, "Al1–Cl10": 2.39}, "bader_charge_e": -0.21, "bader_charges_e": {"Al1": 2.1, "C2": -0.66, "C6": -0.67, "Cl10": -0.83}, "work_function_eV": {"the_layer_alone": 4.19, "with_it": 4.68}, "wavenumbers_cm-1": "70 88 107 126 142 156 177 192 216 247 264 285 539 561 598 609 647 684 1154 1165 1395 1397 1401 1407 2904 2914 2978 2981 2983 2998", "to_the_nearest_spectators_Å": ["H4–H(l) 2.08", "Cl10–H(l) 2.41", "Cl10–H(l) 2.52"], "structure_Å": "Al1 0.00 0.00 2.34; C2 -1.43 0.53 3.63; H3 -0.93 0.60 4.61; H4 -2.23 -0.22 3.74; H5 -1.91 1.50 3.45; C6 1.73 0.49 3.25; H7 2.68 0.46 2.70; H8 1.82 -0.22 4.08; H9 1.63 1.50 3.69; Cl10 0.06 -2.35 2.75; Al(s) 0.45 -2.27 0.20; Al(s) 2.09 0.04 0.00; Co(s) -0.31 0.05 -0.13; H(l) -3.33 -0.22 1.98; H(l) 2.44 -2.45 2.39; H(l) -2.20 -2.43 1.63"}, "doubts": ["Some of these results are doubtful; see the notes after them."], "notes_on_the_results": {"doubts": ["In rev-vdW-DF2 1 of 6 starts of Al(CH3)2Cl* didn't stay as they were. The lowest of those bonded to a spectator, or changed or pushed off one, 0.17 eV below the given state, which may be short-lived.", "In rev-vdW-DF2 1 of 5 starts of Al(CH3)2Cl* on the clean face didn't stay as they were. The lowest of those became Al(CH3)Cl* + CH3*, 0.42 eV below the given state, which may be short-lived.", "On PET-MAD 31 of 112 starts of Al(CH3)2Cl* on the clean face broke up, so it may split as it lands. Its state is only the lowest that stayed whole."]}, "run_times": ["a search for a fragment's layers with the learned potential PET-MAD (116 atoms): 4,839 s on 16 vCPUs (AMD EPYC).", "anneals by molecular dynamics, and relaxations with a learned potential, and not DFT (88 atoms): 26 s on one shared H100.", "relaxations with a learned potential, and not DFT, 2 runs (88 to 98 atoms): 1 to 2 s each on one shared H100.", "rev-vdW-DF2 relaxation of a slab in our DFT code, 11 runs (88 to 98 atoms): 55 to 271 s each on 16 vCPUs (AMD EPYC, Intel Xeon).", "rev-vdW-DF2 single point on a slab in our DFT code, with a search for lower electronic states, 8 runs (88 to 98 atoms): 48 to 2,169 s each on 16 vCPUs (AMD EPYC, Intel Xeon).", "a search for a fragment's poses with the learned potential PET-MAD (74 atoms): 1,308 s on 16 vCPUs (AMD EPYC).", "a search for a fragment's poses among spectators with the learned potential PET-MAD (98 atoms): 659 s on 16 vCPUs (AMD EPYC).", "r²SCAN+rVV10 single point on a slab in our DFT code, with a search for lower electronic states, 4 runs (88 to 98 atoms): 98 to 295 s each on 16 vCPUs (AMD EPYC, Intel Xeon).", "optB88-vdW single point on a slab in our DFT code, with a search for lower electronic states, 4 runs (88 to 98 atoms): 36 to 112 s each on 16 vCPUs (AMD EPYC, Intel Xeon).", "RPBE single point on a slab in our DFT code, with a search for lower electronic states, 4 runs (88 to 98 atoms): 24 to 82 s each on 16 vCPUs (AMD EPYC, Intel Xeon).", "rev-vdW-DF2 force constants of an adsorbate by finite differences in our DFT code, 2 runs (98 atoms): 276 to 289 s each on 16 vCPUs (AMD EPYC).", "rev-vdW-DF2 relaxation with a molecule's height held in our DFT code, with the learned potential PET-MAD choosing the steps, 2 runs (98 atoms): 273 to 384 s each on 16 vCPUs (AMD EPYC, Intel Xeon)."]}